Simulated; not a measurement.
{"formula": "FeTi4S8", "space_group": "C2/m", "property": "band gap", "method": {"name": "HSE06, without phonons or spin–orbit coupling", "program": "dft", "known_error": "In our tests HSE06 left no gap in two magnets that are measured to have one of about 1 eV or more."}, "notes": ["The calculation keeps the crystal's symmetry, so it could miss a gap that needs orbitals or charges to order, or atoms to pair.", "The remaining notes are on the crystal's structure and ground state.", "Without a U, r²SCAN can turn an insulating sulfide or selenide with moments into a metal, as r²SCAN did GaV₄S₈ in our tests, though most such metals had no gap in HSE06 either.", "r²SCAN can give a metal moments that are too large, or that the real one lacks, and can choose the wrong order."], "structure": {"cell": {"a": 11.511, "b": 6.866, "c": 8.222, "beta": 133.82}, "sites": [["Fe", "2a", 0, 0, 0], ["Ti", "4h", 0, 0.2598, 0.5], ["Ti", "4i", 0.2551, 0, 0.0063], ["S", "4i", 0.0356, 0, 0.3311], ["S", "4i", 0.4589, 0, 0.6674], ["S", "8j", 0.209, 0.2482, 0.1684]], "relaxed_in": "r²SCAN", "starting_structure": "a calculated one from the Materials Project"}, "values": {"band_gap_eV": 0.0}, "ground_state": {"method": "r²SCAN", "program": "dft", "energy_above_hull_meV_per_atom": 0, "band_gap_eV": 0.0, "magnetic_order": "ferromagnetic"}, "notes_on_the_results": {"notes": ["It isn't counted as a half-metal in HSE06: the majority spin has a gap of 0.93 eV, but the Fermi level lies at or beyond its upper edge."]}, "run_times": {"this_property": ["HSE06 single point with band energies, 2 runs (13 atoms, 4×4×4 k-mesh, bands at 6 k-points, spin-polarised): 3.6 to 5.4 min each on 16 vCPUs.", "PBEsol+U single point, 2 runs (13 atoms, 16 k-points, spin-polarised): 8 to 42 s each on 4 vCPUs.", "PBEsol+U search for the lowest filling of the orbitals (13 atoms, 16 k-points, spin-polarised, light settings): 83 s on 4 vCPUs (AMD EPYC).", "Together these used 2.5 vCPU-hours."]}}